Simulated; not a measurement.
{"formula": "C6H14Mn2N2O10P2", "space_group": "P2_1/c", "property": "electric field gradients and quadrupole couplings", "method": {"name": "r²SCAN+rVV10", "program": "dft", "known_error": "In our tests on 74 crystals, none a known magnet or with a U, 83 quadrupole couplings lay typically 10% from the measured ones, but small ones can be far off, and in four salts with nearly degenerate d orbitals Fe's Mössbauer splittings were mostly 1.6 to 3 times too large."}, "notes": ["The gradients are for atoms at rest. Vzz is the tensor's principal value of largest size. A coupling is the size of eQVzz/h, for the isotope's tabulated quadrupole moment Q (Stone, IAEA, INDC(NDS)-0833, 2021). A site's number counts its element's sites in the structure's order.", "The gradients are those of the magnetic state, whose order, uneven filling of the orbitals or slight distortion can give a site a gradient or an asymmetry that the structure's symmetry forbids. Where it makes a site's atoms differ, the largest is given. An NQR line leaves out the hyperfine field of that order, which would split it.", "Our tests had no ²H, and no ¹⁴N in a molecule. Where water or a CH₃, NH₃ or NH₄ group turns, a measured coupling is an average, and can be far smaller.", "The remaining notes are on the crystal's structure and ground state.", "Without a U, the gap in r²SCAN+rVV10 of a compound with moments on an open d shell can be several times too narrow.", "r²SCAN+rVV10 can choose the wrong magnetic order, or give one to a crystal that really has none."], "caution": "Some of these results are doubtful; see the notes after them.", "structure": {"cell": {"a": 6.007, "b": 10.63, "c": 10.313, "beta": 99.07}, "sites": [["N", "4e", 0.2057, 0.0697, 0.0118], ["H", "4e", 0.0504, 0.1958, 0.1254], ["H", "4e", 0.0856, 0.6799, 0.5387], ["H", "4e", 0.0671, 0.0188, 0.8202], ["H", "4e", 0.2981, 0.0325, 0.0985], ["H", "4e", 0.3062, 0.5692, 0.3868], ["H", "4e", 0.3036, 0.137, 0.9744], ["H", "4e", 0.26, 0.7151, 0.7693], ["Mn", "4e", 0.3843, 0.1119, 0.4083], ["C", "4e", -0.0018, 0.1286, 0.0469], ["C", "4e", 0.0721, 0.5529, 0.0378], ["C", "4e", 0.1503, 0.5283, 0.4088], ["P", "4e", 0.4687, 0.6543, 0.7703], ["O", "4e", 0.0146, 0.1174, 0.382], ["O", "4e", 0.2677, 0.5655, 0.0098], ["O", "4e", 0.3827, 0.1851, 0.6009], ["O", "4e", 0.4148, 0.513, 0.7509], ["O", "4e", 0.4368, 0.2059, 0.8487]], "relaxed_in": "r²SCAN+rVV10", "starting_structure": "a measured one from the Crystallography Open Database"}, "values": {"sites": {"N": {"Vzz_1e21_V_per_m2": -2.9, "asymmetry": 0.87, "isotope": "14N", "quadrupole_coupling_size_MHz": 1.43, "highest_NQR_line_MHz": 1.39}, "H1": {"Vzz_1e21_V_per_m2": 2.68, "asymmetry": 0.06, "isotope": "2H", "quadrupole_coupling_size_MHz": 0.185, "highest_NQR_line_MHz": 0.142}, "H2": {"Vzz_1e21_V_per_m2": 2.62, "asymmetry": 0.06, "isotope": "2H", "quadrupole_coupling_size_MHz": 0.181, "highest_NQR_line_MHz": 0.139}, "H3": {"Vzz_1e21_V_per_m2": 2.65, "asymmetry": 0.05, "isotope": "2H", "quadrupole_coupling_size_MHz": 0.183, "highest_NQR_line_MHz": 0.14}, "H4": {"Vzz_1e21_V_per_m2": 2.03, "asymmetry": 0.03, "isotope": "2H", "quadrupole_coupling_size_MHz": 0.14, "highest_NQR_line_MHz": 0.106}, "H5": {"Vzz_1e21_V_per_m2": 2.72, "asymmetry": 0.09, "isotope": "2H", "quadrupole_coupling_size_MHz": 0.188, "highest_NQR_line_MHz": 0.145}, "H6": {"Vzz_1e21_V_per_m2": 2.53, "asymmetry": 0.06, "isotope": "2H", "quadrupole_coupling_size_MHz": 0.175, "highest_NQR_line_MHz": 0.134}, "H7": {"Vzz_1e21_V_per_m2": 1.66, "asymmetry": 0.03, "isotope": "2H", "quadrupole_coupling_size_MHz": 0.115, "highest_NQR_line_MHz": 0.087}, "Mn": {"Vzz_1e21_V_per_m2": 2.98, "asymmetry": 0.7, "Vzz_axis": "at 60° to its shortest bond (to O)", "isotope": "55Mn", "quadrupole_coupling_size_MHz": 23.8, "highest_NQR_line_MHz": 6.62}, "C1": {"Vzz_1e21_V_per_m2": 3.7, "asymmetry": 0.34}, "C2": {"Vzz_1e21_V_per_m2": 3.62, "asymmetry": 0.34}, "C3": {"Vzz_1e21_V_per_m2": 3.5, "asymmetry": 0.27}, "P": {"Vzz_1e21_V_per_m2": -1.33, "asymmetry": 0.96}, "O1": {"Vzz_1e21_V_per_m2": -12.6, "asymmetry": 0.46, "isotope": "17O", "quadrupole_coupling_size_MHz": 7.82, "highest_NQR_line_MHz": 2.26}, "O2": {"Vzz_1e21_V_per_m2": -11.8, "asymmetry": 0.74, "isotope": "17O", "quadrupole_coupling_size_MHz": 7.33, "highest_NQR_line_MHz": 2.02}, "O3": {"Vzz_1e21_V_per_m2": 7.88, "asymmetry": 0.08, "isotope": "17O", "quadrupole_coupling_size_MHz": 4.88, "highest_NQR_line_MHz": 1.46}, "O4": {"Vzz_1e21_V_per_m2": 8.02, "asymmetry": 0.34, "isotope": "17O", "quadrupole_coupling_size_MHz": 4.96, "highest_NQR_line_MHz": 1.46}, "O5": {"Vzz_1e21_V_per_m2": 8.0, "asymmetry": 0.3, "isotope": "17O", "quadrupole_coupling_size_MHz": 4.95, "highest_NQR_line_MHz": 1.46}}}, "ground_state": {"method": "r²SCAN+rVV10", "program": "dft", "energy_above_hull_meV_per_atom": 157, "magnetic_order": "antiferromagnetic"}, "notes_on_the_results": {"notes": ["By Löwdin's projections, Mn's d orbitals hold 5.23 electrons, and dxy + dx²−y² − (dxz + dyz)/2 − dz² is +0.02, with z along the axis of Vzz. These counts move charge from anions to cations, so they compare only between sites with like neighbours, and to about 0.03 electron. A positive imbalance makes Vzz more positive, but uneven p orbitals, which aren't counted, often outweigh it.", "Where the asymmetry is near 1, Vzz's sign and axis say little."]}, "run_times": {"this_property": ["r²SCAN+rVV10 single point with electric field gradients (72 atoms, 60 k-points, spin-polarised): 3.1 min on 16 vCPUs (AMD EPYC).", "r²SCAN+rVV10 single point (72 atoms, 60 k-points, spin-polarised): 3.5 min on 16 vCPUs (AMD EPYC).", "Together these used 1.8 vCPU-hours."]}}